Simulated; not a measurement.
{"material": "ZrO2 with Ce on 37.5% of the cation sites, stress-free", "series": ["ZrO2 with n Ce on cation sites, in a cell of 32 formula units, stress-free: the number n changes", "Fluorite oxides with 12 Ce on cation sites, in a cell of 32 formula units, stress-free: the host changes", "ZrO2 with 12 X on cation sites, in a cell of 32 formula units, stress-free: the element X changes"], "method": "Plane-wave PAW DFT in our DFT code, with static nuclei, in a neutral periodic cell of 32 formula units, Zr20Ce12O64. Structures were searched with the learned potential PET-MAD, which also proposed the steps, and relaxed on r²SCAN+rVV10's forces at the k-point (¼, ¼, ¼). Values in r²SCAN, PBEsol and LDA are each relaxed again in that functional, on its own lattice, and HSE06's are single points on the r²SCAN+rVV10 structures. Energies, gaps and charges are taken on four k-points that include Γ, after a search for lower electronic states, which also tries spin in the main method, and in the others if the gap is narrow. A gap is between the last filled and the first empty level there, a defect's included. The smooth cutoff is centred at 570 eV, or 510 eV in HSE06. The cell's edges are free and its angles held, but for the monoclinic phase's own. The polar phase's long axis is a, its polar and spacer layers alternate along b, and its polar axis is c. Space groups are those of the pure oxides. Each phase was tested for a plateau by relaxing its atoms further, towards 0.001 eV/Å, and then its cell if they moved, and any fall of over 0.5 meV per formula unit was kept. The cations are in one fixed quasi-random arrangement. Coordinations are Hoppe's effective ones, with their weighted bond lengths. The search for the tetragonal phase leans against forms in which Hf and Zr lose their eighth bond, and of two searches for a sevenfold phase, one that keeps it whole is preferred to one that half collapses. Two cells' levels are lined up by the mean electrostatic potential at their O atoms. There is no vibrational, surface or interface energy.", "known_errors": ["The checks against measurements give mean differences, for r²SCAN+rVV10 unless another method is named. Our marks were set beforehand. A value's is in brackets, and changes between compositions or stresses have to be within 50% of their size, with 80% going the right way.", "The polar phase's lattice constants, against measured ones of HfO2 with Ce, Y or Zr and of ZrO2: 0.6% off on 16 values (mark 1%). This met our marks.", "The HSE06 gap, against a film of Hf0.5Zr0.5O2: 6% too high on 1 value (mark 10%). This met our marks.", "The tetragonal phase's energy over the monoclinic's at 0 K, against the heats of that change in hot HfO2 and ZrO2: 28% too high on 2 values (mark 30%); the change is 98% off. This missed our marks.", "Whether the dopants with which one lab found a high remanent polarisation (Y, La, Sr, Ba, Nd, Sm and Er) favour polar over monoclinic HfO2, at 6.25%, more than those with a low one (Al, Ga, In, Mg, Co and Ni): 42 of 42 pairs go the right way. This met our marks. The order within either group wasn't tested.", "Which way HfO2's phases move with more Y, Sr, Ba, Mg or Ce, against experiment: 5 of 6 go the right way. This met our marks. The wrong one is Mg's.", "Other dopants weren't checked, nor the effects of vacancies or strain.", "VASP's r²SCAN+rVV10 differs by 6% on 23 energies (of 36 meV per formula unit on average).", "In undoped crystals, on 33 energies (of 47 meV per formula unit on average), the differences from the RPA are 6% for r²SCAN+rVV10, 33% for r²SCAN, 13% for PBEsol, 35% for LDA and 50% for HSE06.", "A doped cell's stress-free phases are searched twice, the second time harder. So a lower form may remain.", "Another quasi-random arrangement of the dopants changed 84 energies between phases by 24% on average, and 28 meV per formula unit at most."], "doubts": ["Some of these results are doubtful; see the notes after them."], "energy_over_the_antipolar_phase_meV_per_formula_unit": {"tetragonal (P4₂/nmc)": {"r²SCAN+rVV10": -38.8, "r²SCAN": -33.1, "HSE06": -32.5, "methods_agree_on_the_sign": "yes among these, but there is no value in PBEsol and LDA"}}, "lowest_of_these": {"r²SCAN+rVV10": "tetragonal", "r²SCAN": "tetragonal", "HSE06": "tetragonal"}, "r²SCAN+rVV10_over_the_polar_phase_in_two_other_quasi_random_arrangements_searched_once_meV_per_formula_unit": ["no polar phase was found", "no polar phase was found"], "phases": {"polar orthorhombic (Pca2₁)": {"search": "PET-MAD relaxed 27 starts, of which 0 kept this phase, and r²SCAN+rVV10 refined 2.", "not_found": "In r²SCAN+rVV10 it relaxed to a structure nearer to the tetragonal phase. It ended 0.13 Å rms from the pure tetragonal phase, with 0 atoms over 0.7 Å from its sites, and 9% of the way to the antipolar phase. That end lies at -38.8 meV per formula unit from the antipolar phase."}, "monoclinic (P2₁/c)": {"search": "PET-MAD relaxed 27 starts, of which 0 kept this phase, and r²SCAN+rVV10 refined 2.", "not_found": "In r²SCAN+rVV10 it relaxed to a structure nearer to the tetragonal phase. It ended 0.13 Å rms from the pure tetragonal phase, with 0 atoms over 0.7 Å from its sites, and 9% of the way to the antipolar phase. That end lies at -38.9 meV per formula unit from the antipolar phase."}, "antipolar orthorhombic (Pbca)": {"search": "PET-MAD relaxed 51 starts, of which 51 kept this phase, and r²SCAN+rVV10 refined 2.", "r²SCAN+rVV10": {"a_b_c_A": [5.326, 5.235, 5.239], "volume_per_cation_site_A3": 36.52, "by_element": {"Ce": {"coordination": 7.2, "bond_A": 2.301, "bader_charge_e": 2.41}, "Zr": {"coordination": 6.7, "bond_A": 2.161, "bader_charge_e": 2.69}, "O": {"coordination": 3.4, "bond_A": 2.203, "bader_charge_e": -1.29}}}, "r²SCAN": {"a_b_c_A": [5.347, 5.244, 5.25]}, "gap_eV": {"r²SCAN+rVV10": 2.2, "r²SCAN": 2.16, "HSE06": 3.69}}, "tetragonal (P4₂/nmc)": {"search": "PET-MAD relaxed 51 starts, of which 51 kept this phase, and r²SCAN+rVV10 refined 8.", "r²SCAN+rVV10": {"a_b_c_A": [5.291, 5.213, 5.219], "volume_per_cation_site_A3": 35.99, "by_element": {"Ce": {"coordination": 7.6, "bond_A": 2.31, "bader_charge_e": 2.41}, "Zr": {"coordination": 6.8, "bond_A": 2.174, "bader_charge_e": 2.69}, "O": {"coordination": 3.5, "bond_A": 2.221, "bader_charge_e": -1.29}}, "rms_shift_from_the_pure_phase_A": 0.13, "share_of_Hf_and_Zr_with_eight_bonds_of_those_that_vacancies_allow": 0.95}, "r²SCAN": {"a_b_c_A": [5.325, 5.224, 5.238]}, "PBEsol": {"a_b_c_A": [5.255, 5.197, 5.201]}, "LDA": {"a_b_c_A": [5.188, 5.158, 5.161]}, "gap_eV": {"r²SCAN+rVV10": 2.39, "r²SCAN": 2.3, "PBEsol": 2.13, "LDA": 2.19, "HSE06": 3.86}}, "non-polar orthorhombic (Pbcn)": {"search": "PET-MAD relaxed 27 starts, of which 0 kept this phase, and r²SCAN+rVV10 refined 2.", "not_found": "In r²SCAN+rVV10 it relaxed to a structure nearer to the tetragonal phase. It ended 0.14 Å rms from the pure tetragonal phase, with 0 atoms over 0.7 Å from its sites, and 9% of the way to the antipolar phase. That end lies at -38.8 meV per formula unit from the antipolar phase."}}, "r²SCAN+rVV10_structure_of_the_polar_start's_end": {"cell_A": [[10.582, 0.0, 0.0], [0.0, 10.425, 0.0], [0.0, 0.0, 10.437]], "fractional_positions": {"Ce": "0.0028 0.9970 0.0190; 0.0075 0.9994 0.5240; 0.0021 0.2526 0.2701; 0.2493 0.5058 0.2669; 0.4986 0.2422 0.2720; 0.4948 0.4995 0.5223; 0.4958 0.7550 0.7687; 0.7486 0.2454 0.0185; 0.7509 0.5006 0.2707; 0.7503 0.4966 0.7700; 0.7481 0.7506 0.0198; 0.7498 0.7556 0.5150", "Zr": "0.0040 0.2506 0.7681; 0.0029 0.5018 0.0163; 0.9988 0.4994 0.5227; 0.0012 0.7487 0.2711; 0.0024 0.7440 0.7725; 0.2525 0.9934 0.2718; 0.2532 0.0031 0.7725; 0.2490 0.2513 0.0164; 0.2486 0.2515 0.5184; 0.2466 0.4972 0.7715; 0.2524 0.7492 0.0191; 0.2435 0.7443 0.5285; 0.4961 0.0006 0.0207; 0.4923 0.0021 0.5176; 0.4973 0.2486 0.7739; 0.4970 0.4965 0.0187; 0.4986 0.7540 0.2655; 0.7536 0.0028 0.2741; 0.7493 0.0013 0.7648; 0.7493 0.2470 0.5250", "O": "0.1492 0.1290 0.1383; 0.1187 0.1215 0.3890; 0.1559 0.1260 0.6433; 0.1094 0.1265 0.8826; 0.1144 0.3837 0.1417; 0.1352 0.3759 0.4118; 0.1008 0.3784 0.6555; 0.1484 0.3757 0.9003; 0.1387 0.6348 0.1317; 0.1047 0.6265 0.3921; 0.1397 0.6175 0.6369; 0.1072 0.6188 0.8836; 0.1069 0.8803 0.1648; 0.1555 0.8713 0.4040; 0.1114 0.8664 0.6594; 0.1500 0.8723 0.9012; 0.3877 0.1082 0.1453; 0.3544 0.1260 0.4038; 0.4042 0.1180 0.6525; 0.3505 0.1345 0.8931; 0.3626 0.3671 0.1307; 0.3781 0.3753 0.3933; 0.3468 0.3661 0.6469; 0.3952 0.3844 0.8848; 0.3959 0.6205 0.1448; 0.3579 0.6438 0.3979; 0.3752 0.6214 0.6520; 0.3506 0.6258 0.9014; 0.3480 0.8633 0.1463; 0.4035 0.8911 0.3810; 0.3510 0.8775 0.6369; 0.3883 0.8882 0.8963; 0.6377 0.1131 0.1535; 0.6108 0.1169 0.4101; 0.6548 0.1338 0.6582; 0.5944 0.1242 0.9003; 0.6087 0.3773 0.1417; 0.6392 0.3658 0.4019; 0.6032 0.3674 0.6489; 0.6334 0.3712 0.8955; 0.6344 0.6259 0.1457; 0.6055 0.6282 0.3894; 0.6320 0.6281 0.6445; 0.6041 0.6203 0.8993; 0.5914 0.8708 0.1310; 0.6450 0.8720 0.3719; 0.6071 0.8876 0.6317; 0.6424 0.8831 0.8826; 0.8843 0.1235 0.1478; 0.8513 0.1247 0.3974; 0.8991 0.1384 0.6443; 0.8557 0.1156 0.8868; 0.8694 0.3812 0.1355; 0.8892 0.3769 0.3990; 0.8572 0.3783 0.6342; 0.9029 0.3688 0.8901; 0.9015 0.6275 0.1485; 0.8683 0.6244 0.3998; 0.8976 0.6288 0.6489; 0.8679 0.6152 0.9019; 0.8536 0.8780 0.1519; 0.8976 0.8745 0.3889; 0.8588 0.8845 0.6495; 0.8962 0.8630 0.8900"}}, "notes_on_the_results": {"doubts": ["The cell that is listed as the antipolar phase is strongly distorted, and lies 32% of the way to the cubic phase.", "In PBEsol, the antipolar phase relaxed to a structure nearer to the tetragonal phase. It ended 0.13 Å rms from the pure tetragonal phase, with 0 atoms over 0.7 Å from its sites, and 9% of the way to the antipolar phase.", "In LDA, the antipolar phase relaxed to a structure nearer to the cubic phase. It ended 0.15 Å rms from the pure cubic phase, with 0 atoms over 0.7 Å from its sites, and 10% of the way to the monoclinic phase."]}, "run_times": ["one phase's search with PET-MAD, and its r²SCAN+rVV10 relaxations in our DFT code, 20 runs (96 atoms): 152 to 1,210 s each on 8 vCPUs (AMD EPYC).", "tighter r²SCAN+rVV10 relaxations of the phases in our DFT code, 6 runs (96 atoms): 67 to 176 s each on 8 vCPUs (AMD EPYC, Intel Xeon).", "r²SCAN+rVV10 single points in our DFT code, with a search for lower electronic states and Bader charges (96 atoms): 763 s on 16 vCPUs (AMD EPYC).", "the phases, bands and saddle relaxed again in r²SCAN, in our DFT code, with steps from PET-MAD (96 atoms): 156 s on 8 vCPUs (AMD EPYC).", "tighter r²SCAN relaxations of the phases in our DFT code (96 atoms): 198 s on 8 vCPUs (AMD EPYC).", "r²SCAN single points in our DFT code, with a search for lower electronic states (96 atoms): 88 s on 16 vCPUs (AMD EPYC).", "the phases, bands and saddle relaxed again in PBEsol, in our DFT code, with steps from PET-MAD (96 atoms): 208 s on 8 vCPUs (AMD EPYC).", "tighter PBEsol relaxations of the phases in our DFT code (96 atoms): 85 s on 8 vCPUs (AMD EPYC).", "PBEsol single points in our DFT code, with a search for lower electronic states (96 atoms): 43 s on 16 vCPUs (AMD EPYC).", "the phases, bands and saddle relaxed again in LDA, in our DFT code, with steps from PET-MAD (96 atoms): 150 s on 8 vCPUs (AMD EPYC).", "tighter LDA relaxations of the phases in our DFT code (96 atoms): 220 s on 8 vCPUs (Intel Xeon).", "LDA single points in our DFT code, with a search for lower electronic states (96 atoms): 28 s on 16 vCPUs (AMD EPYC).", "HSE06 single points in our DFT code, with a search for lower electronic states (96 atoms): 27 s on one H200."]}